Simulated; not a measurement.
{"formula": "C8H16N2NiS2", "space_group": "C2/c", "property": "effective masses", "method": {"name": "r²SCAN+rVV10 without spin–orbit coupling or phonons, as the bare bands' conductivity masses, averaged over each edge's carriers at 300 K", "program": "The DFT code and BoltzTraP2 26.3.1"}, "notes": ["A carrier's mass is the harmonic mean over directions.", "The distance to the next band is the least at one k-point, among the states within 0.1 eV of the edge.", "A density-of-states mass gives the effective density of states at 300 K, and can lie under the conductivity mass where a band isn't parabolic.", "Values are capped at 50 mₑ. A heavier mass is only rough, and the interpolation's noise can make it far too light.", "Coordinates of k are in the reciprocal axes of the conventional cell."], "caution": "Some of these results are doubtful; see the notes after them.", "structure": {"cell": {"a": 15.317, "b": 7.186, "c": 9.567, "beta": 111.12}, "sites": [["N", "8f", 0.0812, 0.2017, 0.2674], ["H", "8f", 0.046, 0.2462, 0.0356], ["H", "8f", 0.0602, 0.4535, 0.1445], ["H", "8f", 0.1023, 0.4447, 0.401], ["H", "8f", 0.1102, 0.2304, 0.4997], ["H", "8f", 0.1814, 0.1298, 0.1768], ["H", "8f", 0.2128, -0.0024, 0.9961], ["H", "8f", 0.2254, 0.271, 0.3391], ["H", "8f", 0.2264, 0.4263, 0.1174], ["Ni", "4e", 0, 0.992, 0.25], ["C", "8f", 0.0325, 0.3109, 0.1292], ["C", "8f", 0.0724, 0.305, 0.3962], ["C", "8f", 0.179, 0.1538, 0.288], ["C", "8f", 0.206, 0.0223, 0.8798], ["S", "8f", 0.1152, 0.1982, 0.7959]], "relaxed_in": "r²SCAN+rVV10", "starting_structure": "a measured one from the Crystallography Open Database"}, "values": {"electron_mass_mₑ": 18, "electron_masses_by_direction_mₑ": {"along b": 11, "at 12° from the normal to the bc plane": 14, "at 12° from c": "over 50"}, "electron_density_of_states_mass_mₑ": 16, "effective_density_of_conduction_states_at_300_K_per_cm3": 1.6e+21, "conduction_bottom_at": "zone-boundary point k = (1, 0, 0)", "distance_to_the_next_conduction_band_eV": 0.0, "hole_mass_mₑ": 17, "hole_masses_by_direction_mₑ": {"along b": 8.9, "at 2° from the normal to the ab plane": 26, "at 2° from a": 46}, "hole_density_of_states_mass_mₑ": 13, "effective_density_of_valence_states_at_300_K_per_cm3": 1.2e+21, "valence_top_at": "zone-boundary point k = (1, 0, 0)", "distance_to_the_next_valence_band_eV": 0.0}, "ground_state": {"method": "r²SCAN+rVV10", "program": "dft", "energy_above_hull_meV_per_atom": 149, "magnetic_order": "none"}, "notes_on_the_results": {"notes": ["Electrons, whose edge lies at the zone-boundary point k = (1, 0, 0): 11.2 mₑ along b, 13.9 at 12° from the normal to the bc plane and 130 at 12° from c, with a harmonic mean of 17.8. Their density-of-states mass, with all bands and valleys, is 16.0 mₑ. At the edge's own wavevector, the next band lies 0.04 eV higher. Among the states within 0.1 eV of the edge, that vertical distance falls to zero.", "The gap of these bands, 1.92 eV, is well under HSE06's with spin–orbit coupling, 3.66, so their edges may be other states than the real ones, or have other shapes.", "A check of the slopes at some points suggests that the interpolation makes the electrons about 8% too heavy.", "The remaining notes are on the crystal's structure and ground state.", "In our tests on crystals of molecules, so narrow a gap in r²SCAN+rVV10 was typically 40 to 50% narrower than HSE06's."], "on_the_method": {"known_error": "We have no test on crystals of molecules or on bands as narrow as its electrons' and holes', whose masses depend strongly on the functional, and whose real carriers often hop as small polarons."}}, "run_times": {"this_property": ["r²SCAN+rVV10 single point with band energies, 5 runs (58 atoms, 30 k-points): from 8 s (bands at 28 k-points) to 82 s (bands at 320 k-points) on 16 vCPUs, summing to 2.6 min.", "BoltzTraP2, band interpolation and Boltzmann transport (58 atoms, 8 bands, 217 irreducible k-points): 4 s on 4 vCPUs (Intel Xeon).", "Together these used 42 vCPU-minutes."]}}